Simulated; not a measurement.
{"formula": "Ba2Ga6O11", "space_group": "Pnnm", "property": "point defect", "of": {"defect": "K on Ba's site", "site": ["Ba", "4g", 0.0335, 0.155, 0]}, "method": {"name": "HSE06 supercell at one k-point, with the atoms held where r²SCAN left them after a search in PBEsol, and corrected for its size", "program": "VASP 6.6.1, with our DFT code for the band gap and the permittivities, and pydefect 0.10.1 for the correction", "known_error": "Only two deep acceptors' levels were checked, which were 0.06 and 0.13 eV deeper than measured; it binds localised holes less deeply than our study in r²SCAN, by up to 2 eV in the widest gaps."}, "notes": ["Charges from +1 to −1 were calculated, in a supercell of 152 atoms whose images lie 10.2 Å apart. There, at one mean-value k-point, away from Γ, VASP relaxed eleven defect structures with PBEsol, and then, with r²SCAN, the best at each charge that the defect held. A relaxation stops, often at its first step in the second functional, once it is predicted to gain under 4 meV more in the first or 8 meV in the second, and that gain is counted. One that runs out of steps may have up to 50 meV left. The size correction (after Kumagai and Oba) uses a static permittivity of 11.5 to 13.1 by axis. Of two sites it is on the one that is lowest at a charge of −1, by 0.02 eV in PBEsol. Its other charges were started only there, and on another site its levels may differ.", "Only the nearest neighbours are listed, so longer bonds may be left out.", "The remaining notes are on the crystal's structure and ground state.", "The gap in r²SCAN is typically 20 to 30% too narrow, by our tests."], "caution": "Some of these results are doubtful; see the notes after them.", "structure": {"cell": {"a": 5.096, "b": 22.998, "c": 8.805}, "sites": [["Ba", "4g", 0.0335, 0.155, 0], ["Ba", "4g", 0.3936, 0.6402, 0], ["Ga", "2a", 0, 0, 0], ["Ga", "2c", 0, 0.5, 0], ["Ga", "4e", 0, 0, 0.3328], ["Ga", "8h", 0.0103, 0.4272, 0.3207], ["Ga", "8h", 0.1137, 0.2868, 0.2058], ["O", "4g", 0.0605, 0.2989, 0], ["O", "4g", 0.3275, 0.0546, 0], ["O", "4g", 0.3279, 0.456, 0], ["O", "8h", 0.0063, 0.6529, 0.3208], ["O", "8h", 0.0278, 0.7835, 0.2632], ["O", "8h", 0.1442, 0.951, 0.1633], ["O", "8h", 0.1777, 0.548, 0.1576]], "relaxed_in": "r²SCAN", "starting_structure": "a calculated one from the Materials Project"}, "values": {"host_band_gap_eV": 4.54, "stable_charges": [0, -1], "further_charges_may_be_stable": true, "transition_levels": [{"charges": "0/-1", "above_valence_band_eV": 0.74, "below_conduction_band_eV": 3.79}]}, "ground_state": {"method": "r²SCAN", "program": "our DFT code", "energy_above_hull_meV_per_atom": 0, "magnetic_order": "none"}, "notes_on_the_results": {"notes": ["VASP then ran HSE06 on two of the defect's structures and on the perfect cell, with the atoms held. Those are the states that were stable in r²SCAN or might become so, and the hybrid hasn't tested any other charge. The valence-band top is the perfect cell's highest level, moved by r²SCAN's step from its k-point to the true top, and the gap of 4.5 eV is HSE06's by our DFT code.", "As the Fermi level rises through the gap, the defect's charge goes from 0 to −1. (0/−1) lies 0.74 eV above the valence-band top and 3.79 eV below the conduction-band bottom. No positive state was found to be stable in the gap (but no starting structure put a second hole into the first one's distortion).", "Counting from the valence-band top, the study from r²SCAN's energies, in the same gap, has (0/−1) at 1.21 eV. That study's energy at a charge of 0 isn't plain r²SCAN's, whose self-interaction tends to spread a carrier. The trapped hole's energy is taken from its orbital, as calculated in the same structure without that carrier.", "At a charge of −1, it has 10 O at 2.77 to 3.44 Å, where Ba had 10 O at 2.73 to 3.31 Å. At a charge of 0, with one unpaired electron and 89% of the atoms' spin on two O, it has 10 O at 2.75 to 3.38 Å, where Ba had 10 O at 2.73 to 3.31 Å.", "With self-interaction taken out, the study in r²SCAN traps a hole 1.21 eV from the valence-band top, at a charge of 0. Methods can differ by half an eV or more on such a carrier, even on one structure.", "HSE06 often makes so wide a gap too narrow, by a few tenths of an eV or, in the widest, by over 2 eV, so levels may lie further from one edge or both than is given, and one just inside the true gap may be missed."]}, "run_times": {"this_property": ["Our DFT code, r²SCAN single point (76 atoms, 15 k-points): 15 s on 16 vCPUs (AMD EPYC).", "Our DFT code, HSE06 single point with band energies (76 atoms, 6 k-points, bands at 1 k-point): 6.0 min on 32 vCPUs (Intel Xeon).", "Our DFT code, r²SCAN single point with band energies (76 atoms, 24 k-points, bands at 4 k-points): 31 s on 16 vCPUs (AMD EPYC).", "Our DFT code, r²SCAN DFPT Γ-point phonons, permittivity and Born charges with their ground state (76 atoms, 15 k-points, further k-points of its own for the field's response): 10 min on 16 vCPUs (AMD EPYC).", "pydefect, finite-size charge corrections, 21 runs: 2 to 5 s each on 4 vCPUs, summing to 68 s.", "Its runs, timed or not, include those on the perfect crystal, and the semilocal search for the defect's structures."]}}